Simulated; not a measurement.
{"formula": "CaGeO3", "space_group": "Pnma", "property": "the elastic constants, and the bulk, shear and Young's moduli, in a hybrid", "method": {"name": "small strains in a hybrid, starting from the crystal as relaxed in HSEsol", "program": "dft", "run_in": "HSEsol", "as_run": ["The DFT code strained the relaxed crystal in HSEsol. Its stresses are corrected for a coarse k-mesh by runs of r²SCAN."], "in_general": "The crystal is strained slightly along each independent direction, in the hybrid that relaxed it and its own magnetic order. Each cell's atoms are relaxed on a coarse k-mesh, and r²SCAN's change of stress on a fine one corrects for that, except in a magnetic or correlated insulator, or where a strain nearly closes r²SCAN's gap. The moduli are Hill's means at 0 K. The DFT code relaxes the crystal and each strained cell's atoms, and gives the stresses. Our own scripts combine them and fit the constants."}, "notes": ["The DFT code strained the relaxed crystal in HSEsol. Its stresses are corrected for a coarse k-mesh by runs of r²SCAN."], "structure": {"cell": {"a": 5.241, "b": 7.381, "c": 5.212}, "sites": [["Ca", "4c", 0.0356, 0.25, 0.4928], ["Ge", "4a", 0, 0, 0], ["O", "4c", 0.4877, 0.25, 0.5676], ["O", "8d", 0.2144, 0.5352, 0.7136]], "relaxed_in": "HSEsol", "starting_structure": "a calculated one from the Materials Project"}, "values": {"bulk_modulus_in_GPa": 214, "shear_modulus_in_GPa": 122, "Young's_modulus_in_GPa": 309}, "notes_on_the_results": {"notes": ["Elastic constants in GPa (atoms relaxed under strains of about 1%, x along a and y in the plane of a and b): C₁₁ = 363, C₁₂ = 138, C₁₃ = 125, C₂₂ = 357, C₂₃ = 157, C₃₃ = 370, C₄₄ = 140, C₅₅ = 102, C₆₆ = 156.", "A polycrystal, by Hill's mean: bulk modulus 214 GPa, shear modulus 122 GPa, Young's modulus 309 GPa, Poisson's ratio 0.26.", "Held at HSEsol's lattice and not its own, and with its atoms relaxed, r²SCAN gives a bulk modulus of 225 GPa and a shear modulus of 123 GPa."]}, "run_times": {"this_calculation": ["r²SCAN relaxation in a fixed cell for the elastic constants, 7 runs (20 atoms, 96 k-points): from 8 s to 39 s (both of those: 4 steps) on 16 vCPUs, summing to 1.7 min.", "HSEsol relaxation in a fixed cell for the elastic constants, 6 runs (20 atoms, 3×3×3 k-mesh): from 1.9 min to 2.3 min (both of those: 4 steps) on 16 vCPUs, summing to 13 min.", "r²SCAN single point for the elastic constants, 12 runs (20 atoms): from 4 s (3×3×3 k-mesh) to 10 s (96 k-points) on 4 vCPUs (AMD EPYC), summing to 83 s.", "Together these used 3.9 vCPU-hours."]}}